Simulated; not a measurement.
{"material": "amorphous Mg₁O₀.₆₁N₀.₂₆ on Si₃Ge", "family": "amorphous insulators on silicon, germanium and other cubic channels", "design": {"channel": "Si3Ge", "host": "Mg", "guest": null, "share": 0.4, "nitrogen": 0.3}, "what": "one periodic stack of amorphous Mg₁O₀.₆₁N₀.₂₆ and Si₃Ge(001), with two interfaces", "formula": "Mg85Ge24N26O62Si64", "method": "A stack is periodic, with two abrupt interfaces on Si₃Ge(001), and has no native oxide, interlayer, hydrogen or fixed charge. The insulator has just enough extra anions to take the electrons of the faces' cut bonds. The channel is an unstrained, ordered cell of eight atoms, and not a random alloy. The insulator was melted and quenched between the faces by the learned potential PET-MAD, with every mass set to 25 u, under restraints that keep the channel whole, its back bonds free of anions, the anions apart and the film unpolarised. Then r²SCAN relaxed it for up to about eight steps at one k-point, with the channel's inner planes held, and lined up the two sides by the potentials at their atoms. The insulator's edges are medians over 6 cells of the glass alone, which PET-MAD quenched and r²SCAN relaxed. They are from PBE0 with 1/ε∞ of exact exchange, in one snapshot of PET-MAD's zero-point and 300 K vibrations. The channel's edges are HSE06's at r²SCAN's lattice, with the valence edge raised as spin–orbit coupling raises r²SCAN's. The code is our DFT code, but for the channel's lattice and spin–orbit shift and the glass's ε∞, which are VASP's.", "check_against_measurements": {"summary": "This method failed its check, against internal photoemission from one group on 12 channels and photoemission from seven groups on silicon. Between channels, a change in the insulator's conduction edge over the channel's valence edge was 0.68 eV off (root mean square), where 0.5 was allowed and predicting no change gives 0.70. A change of insulator was 0.69 eV off for electrons, against 0.64, and 0.87 for holes, against 0.92. Without silica, both were about twice as far off as predicting no change. Against internal photoemission, the conduction edges of insulators other than silica lay 0.5 eV too low on silicon, on average, and 0.5 eV too high on germanium. Barriers for holes were 0.7 eV too high on average, and Al₂O₃'s and HfO₂'s on silicon 0.9 to 2.3 eV too high. Nine of the alloy channels weren't compared, SiGe among them. The channel's gap, which the barrier for electrons subtracts, is unchecked, as are the density, the permittivity and the bonds.", "properties": {}}, "caveats": ["The potential feels no long-range field, and it sets where the ions near the interface end up, and so the interface's dipole. Melting eight pairs again in r²SCAN moved their mean barriers by up to 0.7 eV, and the standard errors leave that out.", "A stack has a gap if r²SCAN gives it over 0.3 eV at its one k-point. The others are averaged in, and the mean is unsound if they are the majority.", "By our own rule, a cell is partly crystallised if its cations' strongest Bragg peak is over half a perfect crystal's. Glassy ones have 0.15 to 0.4 of it, and some lie between.", "The hybrid's gaps of these glasses can miss those of real films by about 2 eV either way. Silica's is 9.9 eV against a measured 8.9 (Afanas'ev and Stesmans, 2000)."], "against_photoemission": "This very pair wasn't compared. In the check's MgO on Si, the insulator's conduction edge over the channel's valence edge is 0.80 eV below one group's measured value, and the barrier for holes is 0.31 eV above what follows from that group's gap of the insulator. Nitrogen moves the valence edge, and this design may miss by another amount.", "this_stack": {"electron_barrier_ev": 0.267, "hole_barrier_ev": 2.072, "r2scan_gap_at_one_k_point_ev": 0.976}, "mean_of_all_stacks": {"electron_barrier_ev": 0.567, "hole_barrier_ev": 1.772, "percent_with_a_gap": 60.0}, "partly_crystallised": false, "strongest_bragg_peak_of_the_cations": 0.223, "mean_atom_of_the_channel_faces": {"bonds_to_insulator_anions": 1.938, "bonds_to_insulator_cations": 0.312, "bonds_along_the_face": 0.0, "share_with_under_four_bonds": 0.062}, "largest_force_left_ev_angstrom": 0.047, "quench_ps": 14.4, "structure_from_learned_potential": {"lattice_angstrom": [[10.99, 0.0, 0.0], [0.0, 10.99, 0.0], [0.0, 0.0, 33.205]], "sites_fractional": [["Si", 0.9939, 0.0251, 0.4183], ["Si", 0.2303, 0.212, 0.4189], ["Si", 0.0188, 0.5266, 0.4116], ["Si", 0.215, 0.7584, 0.42], ["Si", 0.5177, 0.0281, 0.4145], ["Si", 0.7277, 0.2246, 0.4154], ["Si", 0.5191, 0.5135, 0.4141], ["Si", 0.7316, 0.7142, 0.4194], ["Ge", 0.1279, 0.3683, 0.3764], ["Si", 0.3732, 0.1259, 0.3717], ["Ge", 0.1071, 0.8844, 0.3743], ["Si", 0.3721, 0.6387, 0.3793], ["Ge", 0.6217, 0.3689, 0.3734], ["Si", 0.8694, 0.1282, 0.3719], ["Ge", 0.6282, 0.873, 0.3783], ["Si", 0.8732, 0.6282, 0.3729], ["Si", 0.9985, 0.2509, 0.3318], ["Ge", 0.248, 0.9973, 0.3313], ["Si", 0.9969, 0.7513, 0.3311], ["Ge", 0.2544, 0.5042, 0.3343], ["Si", 0.4959, 0.2493, 0.3305], ["Ge", 0.7501, 0.996, 0.3317], ["Si", 0.4992, 0.7517, 0.3341], ["Ge", 0.75, 0.4977, 0.3314], ["Si", 0.1236, 0.1264, 0.2896], ["Si", 0.3764, 0.3736, 0.2896], ["Si", 0.1236, 0.6264, 0.2896], ["Si", 0.3764, 0.8736, 0.2896], ["Si", 0.6236, 0.1264, 0.2896], ["Si", 0.8764, 0.3736, 0.2896], ["Si", 0.6236, 0.6264, 0.2896], ["Si", 0.8764, 0.8736, 0.2896], ["Si", 0.9986, 0.0014, 0.2491], ["Si", 0.2514, 0.2486, 0.2491], ["Si", 0.9986, 0.5014, 0.2491], ["Si", 0.2514, 0.7486, 0.2491], ["Si", 0.4986, 0.0014, 0.2491], ["Si", 0.7514, 0.2486, 0.2491], ["Si", 0.4986, 0.5014, 0.2491], ["Si", 0.7514, 0.7486, 0.2491], ["Ge", 0.1236, 0.3736, 0.2078], ["Si", 0.3764, 0.1264, 0.2078], ["Ge", 0.1236, 0.8736, 0.2078], ["Si", 0.3764, 0.6264, 0.2078], ["Ge", 0.6236, 0.3736, 0.2078], ["Si", 0.8764, 0.1264, 0.2078], ["Ge", 0.6236, 0.8736, 0.2078], ["Si", 0.8764, 0.6264, 0.2078], ["Si", 0.9986, 0.2486, 0.1655], ["Ge", 0.2514, 0.0014, 0.1655], ["Si", 0.9986, 0.7486, 0.1655], ["Ge", 0.2514, 0.5014, 0.1655], ["Si", 0.4986, 0.2486, 0.1655], ["Ge", 0.7514, 0.0014, 0.1655], ["Si", 0.4986, 0.7486, 0.1655], ["Ge", 0.7514, 0.5014, 0.1655], ["Si", 0.1236, 0.1264, 0.1241], ["Si", 0.3764, 0.3736, 0.1241], ["Si", 0.1236, 0.6264, 0.1241], ["Si", 0.3764, 0.8736, 0.1241], ["Si", 0.6236, 0.1264, 0.1241], ["Si", 0.8764, 0.3736, 0.1241], ["Si", 0.6236, 0.6264, 0.1241], ["Si", 0.8764, 0.8736, 0.1241], ["Si", 0.9938, 0.0064, 0.0845], ["Si", 0.2502, 0.2523, 0.0845], ["Si", 0.9999, 0.5003, 0.0807], ["Si", 0.2483, 0.7506, 0.0853], ["Si", 0.5045, 0.0015, 0.0823], ["Si", 0.7565, 0.2493, 0.0814], ["Si", 0.4979, 0.5097, 0.0839], ["Si", 0.7523, 0.7509, 0.0787], ["Ge", 0.1244, 0.3665, 0.0393], ["Si", 0.3884, 0.1431, 0.0453], ["Ge", 0.1225, 0.8795, 0.0467], ["Si", 0.3808, 0.6461, 0.0433], ["Ge", 0.6324, 0.3891, 0.0436], ["Si", 0.8936, 0.1347, 0.0378], ["Ge", 0.6185, 0.8771, 0.0345], ["Si", 0.8979, 0.6393, 0.0356], ["Si", 0.0514, 0.2123, 0.9902], ["Ge", 0.2529, 0.0128, 0.0108], ["Si", 0.008, 0.7935, 0.9929], ["Ge", 0.2725, 0.4961, 0.0058], ["Si", 0.4865, 0.2921, 0.0026], ["Ge", 0.7809, 0.993, 0.9963], ["Si", 0.4511, 0.7935, 0.9923], ["Ge", 0.7623, 0.5121, 0.9985], ["Mg", 0.5253, 0.728, 0.6566], ["Mg", 0.1687, 0.1532, 0.7687], ["N", 0.1079, 0.1214, 0.4353], ["Mg", 0.6428, 0.181, 0.7235], ["N", 0.151, 0.5363, 0.8139], ["Mg", 0.1043, 0.9911, 0.9272], ["Mg", 0.4608, 0.9899, 0.862], ["Mg", 0.1036, 0.7054, 0.8041], ["Mg", 0.6653, 0.6836, 0.8396], ["O", 0.6269, 0.9302, 0.5167], ["Mg", 0.4521, 0.8885, 0.5021], ["O", 0.2557, 0.5492, 0.5208], ["Mg", 0.628, 0.916, 0.7973], ["N", 0.6929, 0.2426, 0.8824], ["Mg", 0.9302, 0.799, 0.5687], ["Mg", 0.2595, 0.249, 0.8553], ["Mg", 0.9913, 0.2972, 0.4534], ["Mg", 0.7062, 0.5663, 0.6841], ["O", 0.7856, 0.7273, 0.4666], ["N", 0.0104, 0.2639, 0.513], ["N", 0.7532, 0.4962, 0.947], ["O", 0.6982, 0.5345, 0.7447], ["Mg", 0.1382, 0.6287, 0.4848], ["O", 0.3288, 0.6354, 0.8808], ["Mg", 0.7861, 0.3632, 0.8418], ["Mg", 0.1378, 0.1004, 0.5942], ["Mg", 0.0434, 0.3226, 0.5711], ["N", 0.9832, 0.7513, 0.6323], ["O", 0.1261, 0.6277, 0.4248], ["Mg", 0.0844, 0.4431, 0.9361], ["O", 0.1807, 0.8375, 0.7092], ["Mg", 0.5856, 0.3804, 0.5529], ["Mg", 0.3874, 0.7309, 0.8302], ["Mg", 0.8771, 0.074, 0.5795], ["Mg", 0.2707, 0.0164, 0.4645], ["O", 0.8097, 0.2814, 0.4521], ["N", 0.4064, 0.3416, 0.8208], ["N", 0.3164, 0.0881, 0.7369], ["Mg", 0.8283, 0.5791, 0.899], ["O", 0.315, 0.9958, 0.523], ["Mg", 0.9253, 0.341, 0.6683], ["N", 0.0331, 0.9669, 0.5605], ["O", 0.4831, 0.4227, 0.9026], ["Mg", 0.8213, 0.9546, 0.8915], ["N", 0.7701, 0.4431, 0.5452], ["O", 0.825, 0.2234, 0.7073], ["O", 0.5488, 0.1003, 0.6813], ["O", 0.1825, 0.1095, 0.8294], ["O", 0.0727, 0.4385, 0.6779], ["Mg", 0.4082, 0.572, 0.4918], ["O", 0.9757, 0.4848, 0.4571], ["Mg", 0.7943, 0.8368, 0.7329], ["N", 0.3861, 0.3936, 0.9823], ["Mg", 0.6029, 0.1188, 0.627], ["Mg", 0.8746, 0.0704, 0.7392], ["Mg", 0.5674, 0.4142, 0.7827], ["Mg", 0.8245, 0.2909, 0.5127], ["Mg", 0.8167, 0.849, 0.648], ["N", 0.5104, 0.3135, 0.7346], ["O", 0.5139, 0.0631, 0.8108], ["Mg", 0.104, 0.4683, 0.7348], ["Mg", 0.4259, 0.4996, 0.8531], ["N", 0.9624, 0.7655, 0.7585], ["Mg", 0.7397, 0.0205, 0.4769], ["N", 0.3068, 0.2227, 0.4628], ["Mg", 0.4823, 0.264, 0.4684], ["N", 0.7519, 0.9987, 0.6172], ["O", 0.7283, 0.7613, 0.789], ["Mg", 0.3725, 0.0243, 0.9329], ["O", 0.9378, 0.4563, 0.7616], ["Mg", 0.3456, 0.314, 0.9284], ["O", 0.4954, 0.8289, 0.7544], ["Mg", 0.3774, 0.9553, 0.7742], ["Mg", 0.7747, 0.5824, 0.5883], ["O", 0.7114, 0.2913, 0.7925], ["Mg", 0.1385, 0.6269, 0.5637], ["O", 0.4235, 0.8642, 0.6729], ["Mg", 0.408, 0.5546, 0.9356], ["O", 0.9761, 0.0512, 0.8911], ["Mg", 0.3043, 0.735, 0.738], ["Mg", 0.4984, 0.4165, 0.6291], ["O", 0.3855, 0.1693, 0.8947], ["O", 0.2606, 0.9269, 0.897], ["O", 0.0772, 0.8069, 0.9478], ["O", 0.2062, 0.3737, 0.8968], ["Mg", 0.2814, 0.9676, 0.6881], ["O", 0.8845, 0.8702, 0.9851], ["Mg", 0.427, 0.2057, 0.7781], ["Mg", 0.5576, 0.9339, 0.7058], ["O", 0.1262, 0.4796, 0.5961], ["O", 0.6907, 0.7662, 0.6872], ["Mg", 0.8837, 0.5503, 0.5061], ["O", 0.4357, 0.9596, 0.4484], ["Mg", 0.6371, 0.3712, 0.9275], ["Mg", 0.3944, 0.9139, 0.614], ["N", 0.2092, 0.8108, 0.4683], ["O", 0.3585, 0.349, 0.6603], ["O", 0.2487, 0.7654, 0.5772], ["Mg", 0.5879, 0.8102, 0.9104], ["Mg", 0.9504, 0.8078, 0.479], ["O", 0.0124, 0.0539, 0.7746], ["Mg", 0.5089, 0.2731, 0.8661], ["N", 0.4754, 0.7196, 0.9488], ["Mg", 0.1897, 0.2418, 0.509], ["Mg", 0.2897, 0.4232, 0.5629], ["Mg", 0.8858, 0.8521, 0.8113], ["Mg", 0.0174, 0.7963, 0.694], ["O", 0.9466, 0.2818, 0.8464], ["O", 0.7765, 0.0442, 0.9447], ["N", 0.8223, 0.4894, 0.6416], ["Mg", 0.5876, 0.6747, 0.7611], ["O", 0.502, 0.0393, 0.5853], ["N", 0.0057, 0.6864, 0.5236], ["N", 0.9143, 0.9755, 0.4595], ["O", 0.3012, 0.5539, 0.7352], ["Mg", 0.422, 0.4571, 0.705], ["O", 0.538, 0.9805, 0.9142], ["Mg", 0.2856, 0.7697, 0.9292], ["N", 0.9432, 0.2225, 0.6172], ["Mg", 0.7939, 0.3706, 0.7469], ["Mg", 0.9989, 0.5627, 0.6393], ["O", 0.7906, 0.1201, 0.5277], ["N", 0.2552, 0.829, 0.7962], ["Mg", 0.2852, 0.444, 0.785], ["O", 0.6235, 0.6139, 0.4275], ["Mg", 0.1305, 0.8544, 0.614], ["O", 0.4785, 0.4494, 0.4571], ["Mg", 0.9933, 0.7479, 0.8977], ["Mg", 0.4073, 0.2072, 0.6961], ["Mg", 0.1828, 0.9299, 0.8437], ["O", 0.615, 0.2923, 0.6068], ["N", 0.2317, 0.2491, 0.5708], ["O", 0.9933, 0.288, 0.9517], ["Mg", 0.7867, 0.3436, 0.6031], ["O", 0.7554, 0.7461, 0.5652], ["O", 0.5151, 0.5947, 0.8106], ["Mg", 0.6415, 0.8856, 0.582], ["Mg", 0.9791, 0.076, 0.508], ["Mg", 0.8503, 0.6074, 0.7757], ["Mg", 0.1845, 0.873, 0.5307], ["O", 0.7836, 0.9899, 0.8323], ["Mg", 0.1958, 0.3735, 0.6407], ["Mg", 0.4149, 0.6746, 0.5679], ["O", 0.5176, 0.2368, 0.5254], ["O", 0.2333, 0.9924, 0.6303], ["N", 0.6189, 0.13, 0.4383], ["Mg", 0.0369, 0.393, 0.8075], ["O", 0.4523, 0.4904, 0.5749], ["O", 0.2233, 0.5619, 0.9581], ["O", 0.7836, 0.7682, 0.8922], ["Mg", 0.9002, 0.2138, 0.9041], ["Mg", 0.1054, 0.9027, 0.7587], ["O", 0.1584, 0.3254, 0.7669], ["O", 0.4885, 0.7122, 0.5136], ["O", 0.5115, 0.7791, 0.6012], ["O", 0.0106, 0.5733, 0.902], ["Mg", 0.1729, 0.5394, 0.8719], ["Mg", 0.8599, 0.0958, 0.658], ["Mg", 0.6928, 0.142, 0.8261], ["O", 0.7033, 0.002, 0.7459], ["Mg", 0.6655, 0.7504, 0.5127], ["Mg", 0.3801, 0.14, 0.5549], ["O", 0.5606, 0.2378, 0.9635], ["O", 0.7752, 0.5409, 0.8431], ["O", 0.5311, 0.5533, 0.6681], ["O", 0.5372, 0.8222, 0.8497], ["Mg", 0.6186, 0.0995, 0.5423], ["N", 0.3439, 0.9041, 0.9801], ["Mg", 0.6307, 0.1215, 0.9266], ["N", 0.156, 0.1047, 0.974], ["O", 0.03, 0.8245, 0.8466], ["O", 0.9, 0.9485, 0.6936], ["Mg", 0.9991, 0.1125, 0.8337]]}, "structure_after_r2scan": {"lattice_angstrom": [[10.99, 0.0, 0.0], [0.0, 10.99, 0.0], [0.0, 0.0, 33.205]], "sites_fractional": [["Si", 0.001, 0.0148, 0.4188], ["Si", 0.2251, 0.2181, 0.4175], ["Si", 0.0133, 0.5202, 0.4086], ["Si", 0.2336, 0.7288, 0.4205], ["Si", 0.5103, 0.0249, 0.4139], ["Si", 0.7245, 0.2133, 0.4154], ["Si", 0.5176, 0.5099, 0.4131], ["Si", 0.7226, 0.7174, 0.416], ["Ge", 0.1225, 0.3662, 0.3738], ["Si", 0.3706, 0.1287, 0.3717], ["Ge", 0.1213, 0.8745, 0.3786], ["Si", 0.3742, 0.6264, 0.3759], ["Ge", 0.6222, 0.3631, 0.3743], ["Si", 0.8705, 0.1178, 0.373], ["Ge", 0.6188, 0.8721, 0.3765], ["Si", 0.8692, 0.6287, 0.3721], ["Si", 0.9936, 0.2448, 0.3312], ["Ge", 0.248, 0.9958, 0.3318], ["Si", 0.0002, 0.7522, 0.3321], ["Ge", 0.2519, 0.5, 0.332], ["Si", 0.4952, 0.2485, 0.3302], ["Ge", 0.7471, 0.994, 0.3311], ["Si", 0.4964, 0.748, 0.3321], ["Ge", 0.7477, 0.4955, 0.3312], ["Si", 0.1236, 0.1264, 0.2896], ["Si", 0.3764, 0.3736, 0.2896], ["Si", 0.1236, 0.6264, 0.2896], ["Si", 0.3764, 0.8736, 0.2896], ["Si", 0.6236, 0.1264, 0.2896], ["Si", 0.8764, 0.3736, 0.2896], ["Si", 0.6236, 0.6264, 0.2896], ["Si", 0.8764, 0.8736, 0.2896], ["Si", 0.9986, 0.0014, 0.2491], ["Si", 0.2514, 0.2486, 0.2491], ["Si", 0.9986, 0.5014, 0.2491], ["Si", 0.2514, 0.7486, 0.2491], ["Si", 0.4986, 0.0014, 0.2491], ["Si", 0.7514, 0.2486, 0.2491], ["Si", 0.4986, 0.5014, 0.2491], ["Si", 0.7514, 0.7486, 0.2491], ["Ge", 0.1236, 0.3736, 0.2078], ["Si", 0.3764, 0.1264, 0.2078], ["Ge", 0.1236, 0.8736, 0.2078], ["Si", 0.3764, 0.6264, 0.2078], ["Ge", 0.6236, 0.3736, 0.2078], ["Si", 0.8764, 0.1264, 0.2078], ["Ge", 0.6236, 0.8736, 0.2078], ["Si", 0.8764, 0.6264, 0.2078], ["Si", 0.9986, 0.2486, 0.1655], ["Ge", 0.2514, 0.0014, 0.1655], ["Si", 0.9986, 0.7486, 0.1655], ["Ge", 0.2514, 0.5014, 0.1655], ["Si", 0.4986, 0.2486, 0.1655], ["Ge", 0.7514, 0.0014, 0.1655], ["Si", 0.4986, 0.7486, 0.1655], ["Ge", 0.7514, 0.5014, 0.1655], ["Si", 0.1236, 0.1264, 0.1241], ["Si", 0.3764, 0.3736, 0.1241], ["Si", 0.1236, 0.6264, 0.1241], ["Si", 0.3764, 0.8736, 0.1241], ["Si", 0.6236, 0.1264, 0.1241], ["Si", 0.8764, 0.3736, 0.1241], ["Si", 0.6236, 0.6264, 0.1241], ["Si", 0.8764, 0.8736, 0.1241], ["Si", 0.9943, 0.0039, 0.0849], ["Si", 0.2501, 0.2514, 0.0845], ["Si", 0.9997, 0.4981, 0.0806], ["Si", 0.2493, 0.7481, 0.0857], ["Si", 0.505, 0.9999, 0.0823], ["Si", 0.7569, 0.2481, 0.0817], ["Si", 0.4991, 0.5074, 0.084], ["Si", 0.7515, 0.7509, 0.0786], ["Ge", 0.1217, 0.3624, 0.0388], ["Si", 0.385, 0.1379, 0.0455], ["Ge", 0.1199, 0.8738, 0.0473], ["Si", 0.3797, 0.6412, 0.0436], ["Ge", 0.6284, 0.3816, 0.0435], ["Si", 0.8929, 0.1312, 0.0382], ["Ge", 0.6161, 0.8736, 0.0336], ["Si", 0.8933, 0.6339, 0.0355], ["Si", 0.0479, 0.204, 0.9911], ["Ge", 0.2499, 0.0062, 0.0117], ["Si", 0.0033, 0.7882, 0.9943], ["Ge", 0.2707, 0.492, 0.0065], ["Si", 0.4816, 0.2845, 0.0033], ["Ge", 0.7815, 0.9902, 0.9969], ["Si", 0.4476, 0.7843, 0.993], ["Ge", 0.7559, 0.5047, 0.9982], ["Mg", 0.5206, 0.7118, 0.6588], ["Mg", 0.1589, 0.1359, 0.7694], ["N", 0.1061, 0.123, 0.4349], ["Mg", 0.6329, 0.1655, 0.7232], ["N", 0.1442, 0.5191, 0.8146], ["Mg", 0.1014, 0.9801, 0.9288], ["Mg", 0.4468, 0.9659, 0.8636], ["Mg", 0.0921, 0.6879, 0.8063], ["Mg", 0.6477, 0.6606, 0.8396], ["O", 0.6144, 0.9092, 0.5136], ["Mg", 0.4302, 0.8535, 0.4953], ["O", 0.2352, 0.4893, 0.5188], ["Mg", 0.6168, 0.8963, 0.799], ["N", 0.6817, 0.2276, 0.883], ["Mg", 0.9265, 0.7763, 0.5684], ["Mg", 0.2506, 0.2307, 0.8575], ["Mg", 0.9827, 0.2838, 0.4521], ["Mg", 0.6984, 0.5502, 0.6852], ["O", 0.7666, 0.749, 0.4626], ["N", 0.9984, 0.2748, 0.5136], ["N", 0.7468, 0.4823, 0.9466], ["O", 0.6879, 0.5163, 0.7457], ["Mg", 0.1274, 0.5911, 0.4815], ["O", 0.3199, 0.6188, 0.8815], ["Mg", 0.776, 0.3455, 0.8433], ["Mg", 0.1456, 0.0697, 0.5899], ["Mg", 0.0404, 0.2955, 0.5747], ["N", 0.9763, 0.7358, 0.6328], ["O", 0.1182, 0.6225, 0.4217], ["Mg", 0.0787, 0.4329, 0.9386], ["O", 0.1717, 0.8187, 0.7109], ["Mg", 0.5749, 0.3618, 0.5542], ["Mg", 0.3751, 0.7125, 0.8323], ["Mg", 0.87, 0.0513, 0.5792], ["Mg", 0.2754, 0.0463, 0.4676], ["O", 0.8033, 0.2721, 0.4525], ["N", 0.3946, 0.3209, 0.8215], ["N", 0.3071, 0.0688, 0.7372], ["Mg", 0.8223, 0.5658, 0.8989], ["O", 0.3039, 0.9728, 0.5206], ["Mg", 0.9086, 0.3261, 0.6688], ["N", 0.0295, 0.9455, 0.559], ["O", 0.4752, 0.409, 0.9025], ["Mg", 0.8147, 0.9415, 0.8931], ["N", 0.7584, 0.4198, 0.5459], ["O", 0.8141, 0.2078, 0.7085], ["O", 0.5405, 0.084, 0.6805], ["O", 0.1745, 0.0923, 0.83], ["O", 0.0512, 0.429, 0.6814], ["Mg", 0.3772, 0.5778, 0.4877], ["O", 0.9831, 0.4721, 0.4549], ["Mg", 0.7854, 0.8192, 0.7344], ["N", 0.383, 0.3876, 0.9828], ["Mg", 0.5963, 0.1009, 0.6254], ["Mg", 0.863, 0.054, 0.7403], ["Mg", 0.5547, 0.3938, 0.7841], ["Mg", 0.8086, 0.267, 0.5126], ["Mg", 0.8079, 0.8306, 0.6484], ["N", 0.499, 0.2947, 0.7354], ["O", 0.5005, 0.0411, 0.8121], ["Mg", 0.0875, 0.4571, 0.7382], ["Mg", 0.4081, 0.4799, 0.8535], ["N", 0.9521, 0.748, 0.7608], ["Mg", 0.7419, 0.9899, 0.4748], ["N", 0.2993, 0.2349, 0.4622], ["Mg", 0.4772, 0.2692, 0.4673], ["N", 0.7445, 0.9781, 0.6171], ["O", 0.7162, 0.7416, 0.7903], ["Mg", 0.3703, 0.0114, 0.9345], ["O", 0.9248, 0.4405, 0.7656], ["Mg", 0.3363, 0.3006, 0.9305], ["O", 0.4859, 0.8112, 0.7556], ["Mg", 0.3672, 0.9364, 0.7755], ["Mg", 0.7566, 0.5641, 0.5864], ["O", 0.7003, 0.273, 0.794], ["Mg", 0.1349, 0.5951, 0.5615], ["O", 0.4193, 0.8487, 0.674], ["Mg", 0.4028, 0.5433, 0.9358], ["O", 0.972, 0.034, 0.8917], ["Mg", 0.2905, 0.7141, 0.7411], ["Mg", 0.4958, 0.3992, 0.6323], ["O", 0.3748, 0.1554, 0.8968], ["O", 0.2602, 0.9122, 0.8972], ["O", 0.0757, 0.7962, 0.9493], ["O", 0.199, 0.3613, 0.8981], ["Mg", 0.2738, 0.9458, 0.6886], ["O", 0.8837, 0.8681, 0.9832], ["Mg", 0.4172, 0.1853, 0.7791], ["Mg", 0.549, 0.9198, 0.7077], ["O", 0.1229, 0.4593, 0.5998], ["O", 0.6855, 0.7467, 0.6884], ["Mg", 0.9073, 0.4904, 0.5118], ["O", 0.4218, 0.9608, 0.4473], ["Mg", 0.6282, 0.3577, 0.9283], ["Mg", 0.3986, 0.9013, 0.6157], ["N", 0.2622, 0.7343, 0.4713], ["O", 0.348, 0.3344, 0.6613], ["O", 0.2434, 0.7323, 0.575], ["Mg", 0.5848, 0.7959, 0.9118], ["Mg", 0.9341, 0.7853, 0.4792], ["O", 0.0018, 0.0371, 0.7755], ["Mg", 0.498, 0.2566, 0.8678], ["N", 0.4692, 0.7087, 0.9494], ["Mg", 0.1867, 0.2944, 0.5073], ["Mg", 0.2879, 0.3986, 0.5707], ["Mg", 0.8733, 0.8315, 0.8144], ["Mg", 0.0086, 0.7812, 0.6946], ["O", 0.9371, 0.2653, 0.8481], ["O", 0.7764, 0.0437, 0.9448], ["N", 0.8081, 0.4752, 0.6408], ["Mg", 0.5769, 0.6561, 0.7613], ["O", 0.4951, 0.0238, 0.583], ["N", 0.003, 0.6611, 0.522], ["N", 0.9276, 0.9609, 0.4608], ["O", 0.2878, 0.5339, 0.7357], ["Mg", 0.4129, 0.4399, 0.7069], ["O", 0.5352, 0.9666, 0.9141], ["Mg", 0.2759, 0.7548, 0.9326], ["N", 0.9279, 0.2061, 0.6178], ["Mg", 0.7841, 0.3535, 0.7493], ["Mg", 0.9832, 0.5489, 0.6401], ["O", 0.786, 0.0956, 0.5265], ["N", 0.2444, 0.8113, 0.7977], ["Mg", 0.2733, 0.4222, 0.7854], ["O", 0.6207, 0.6124, 0.4257], ["Mg", 0.1304, 0.8261, 0.6131], ["O", 0.4692, 0.4536, 0.4561], ["Mg", 0.9827, 0.7369, 0.9007], ["Mg", 0.3979, 0.1888, 0.6965], ["Mg", 0.1727, 0.913, 0.8454], ["O", 0.6063, 0.2755, 0.6082], ["N", 0.2234, 0.2264, 0.5674], ["O", 0.9877, 0.2757, 0.9521], ["Mg", 0.7776, 0.3259, 0.6026], ["O", 0.7512, 0.7285, 0.563], ["O", 0.5018, 0.5741, 0.8106], ["Mg", 0.6365, 0.8678, 0.5796], ["Mg", 0.986, 0.0687, 0.5084], ["Mg", 0.836, 0.5898, 0.7787], ["Mg", 0.1823, 0.8409, 0.5282], ["O", 0.771, 0.971, 0.8339], ["Mg", 0.1826, 0.3708, 0.6486], ["Mg", 0.4193, 0.6546, 0.5702], ["O", 0.5111, 0.222, 0.5234], ["O", 0.2314, 0.9657, 0.6293], ["N", 0.6179, 0.1175, 0.4379], ["Mg", 0.0272, 0.3765, 0.81], ["O", 0.4463, 0.473, 0.5795], ["O", 0.2195, 0.5563, 0.9585], ["O", 0.7823, 0.7556, 0.8943], ["Mg", 0.8907, 0.1947, 0.9069], ["Mg", 0.0939, 0.8841, 0.7606], ["O", 0.1438, 0.3078, 0.7672], ["O", 0.4856, 0.6865, 0.5161], ["O", 0.5111, 0.7628, 0.6032], ["O", 0.0033, 0.5614, 0.9037], ["Mg", 0.1623, 0.5261, 0.8733], ["Mg", 0.8506, 0.0772, 0.6579], ["Mg", 0.681, 0.1239, 0.828], ["O", 0.6918, 0.9843, 0.7468], ["Mg", 0.6572, 0.7303, 0.5108], ["Mg", 0.371, 0.1225, 0.5509], ["O", 0.5509, 0.2255, 0.9639], ["O", 0.7657, 0.5253, 0.8435], ["O", 0.5221, 0.5374, 0.6709], ["O", 0.5279, 0.8005, 0.851], ["Mg", 0.6069, 0.0764, 0.5366], ["N", 0.3394, 0.8942, 0.9812], ["Mg", 0.6238, 0.1089, 0.9278], ["N", 0.1526, 0.0971, 0.9745], ["O", 0.0209, 0.8066, 0.8483], ["O", 0.8909, 0.9316, 0.6947], ["Mg", 0.992, 0.0978, 0.8349]]}, "definitions": "The barrier for holes is the channel's valence edge less the insulator's, and that for electrons is the insulator's conduction edge less the channel's. By our own rule, the glass's valence edge passes over one filled level for every 20 anions, which in oxides usually puts it 0.2 to 0.7 eV under the highest, and with nitrogen can put it further. Its conduction edge passes over up to as many empty levels that are spread over fewer than ten atoms.", "run_times": ["r²SCAN and HSE06 on the channel's crystal in our DFT code (8 atoms): 120 s on 16 vCPUs (Intel Xeon).", "melt, quench and vibrations of the glass with PET-MAD, 6 runs (140 atoms): 3,152 to 3,461 s each on 4 vCPUs (AMD EPYC).", "r²SCAN relaxation of the glass in our DFT code, 6 runs (140 atoms): 93 to 361 s each on 16 vCPUs (AMD EPYC).", "levels of the glass in our DFT code, once with HSE06 and twice with dielectric-dependent PBE0, 6 runs (140 atoms): 344 to 725 s each on 16 vCPUs (AMD EPYC, Intel Xeon).", "melt and quench of the insulator on the channel with PET-MAD, 10 runs (261 atoms): 806 to 1,493 s each on 16 vCPUs (AMD EPYC, Intel Xeon).", "r²SCAN relaxation of the stack in our DFT code, 10 runs (261 atoms): 127 to 696 s each on 16 vCPUs (AMD EPYC, Intel Xeon)."]}